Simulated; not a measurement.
{"formula": "NbVO4", "space_group": "Cmm2", "property": "relaxed structure and formation energy", "method": {"name": "r²SCAN+U (U = 1 eV on V)", "program": "dft", "known_error": "On oxides and halides with a U in our tests, it missed measured formation enthalpies by 0.03 eV per atom and volumes by 1% on average. Its competing phases and elements may have used one too. Put on one zero, their energies agreed within 0.13 meV per atom in nine of ten, but about one magnetic run in fifty ended in another state."}, "notes": ["A learned potential took the relaxation's first steps, and DFT finished it. No distortion of lower symmetry was looked for, except any that an order of spins or orbitals brings, so the crystal may be unstable against one.", "The hull is built from a list of measured and predicted phases of these elements, in the same method. Most of those were relaxed by a learned potential and then loosely by DFT, which in a few left the potential's cell as it was.", "The energies of the metals with a U, and of O₂, F₂ and Cl₂, each have a shift that is fitted to measured formation enthalpies.", "A label such as O1 counts that element's sites, in the structure's order.", "The formation energy is relative to bcc Nb, V's fitted energy and O₂'s fitted energy.", "Its gap is called direct or indirect in the zone of the magnetic cell, which is twice as large as the crystal's primitive cell and folds its bands.", "In our tests on oxides, the gap in r²SCAN with a U missed measured ones by 0.5 eV on average, and was about as often too wide as too narrow.", "r²SCAN+U can choose the wrong magnetic order, or give one to a crystal that really has none."], "caution": "Some of these results are doubtful; see the notes after them.", "values": {"formation_energy_eV_per_atom": -2.8, "energy_above_hull_meV_per_atom": 34, "band_gap_eV": 0.85, "gap_is_direct": false, "least_direct_gap_eV": 1.35, "density_g_per_cm3": 5.17, "volume_Å3_per_atom": 11.14, "magnetic_order": "antiferromagnetic", "kind_of_order_is_decided_in_this_method": true, "net_moment_μB_per_formula_unit": 0.0, "dimensions_of_bonding": 3, "is_polar": true, "nearest_neighbours_Å": {"Nb–O": 1.92, "V–O": 1.99}, "neighbours": {"Nb": "6 O (2 at 1.92, 2 at 1.96 and 2 at 2.12 Å) [NbO₆ octahedron, uneven bonds, angles 76 to 99°]", "V": "6 O (2 at 1.99, 2 at 2.03 and 2 at 2.04 Å) [VO₆ octahedron, angles 79 to 100°]", "O1": "1 Nb at 1.96 Å and 2 V at 1.99 and 2.04 Å", "O2": "2 Nb at 1.92 and 2.12 Å and 1 V at 2.03 Å"}, "shortest_distances_of_other_pairs_Å": {"Nb–Nb": 3.08, "V–V": 3.08, "Nb–V": 3.54}, "lowest_mixture_of_other_formulas": [{"formula": "Nb2O5", "space_group": "C2/c", "share_of_atoms": 0.583, "formation_energy_eV_per_atom": -2.995, "structure_is_from": "the Materials Project"}, {"formula": "V2O3", "space_group": "C2/c", "share_of_atoms": 0.417, "formation_energy_eV_per_atom": -2.517, "structure_is_from": "the Materials Project"}], "energy_above_that_mixture_meV_per_atom": -4}, "structure": {"cell": {"a": 6.504, "b": 6.677, "c": 3.077}, "sites": [["Nb", "2a", 0, 0, 0], ["V", "2b", 0, 0.5, 0.4561], ["O", "4d", 0.3003, 0, 0.9463], ["O", "4e", 0, 0.1953, 0.4558]], "relaxed_in": "r²SCAN+U (U = 1 eV on V)", "before_relaxation": {"source": "a calculated one from the Materials Project", "space_group": "Cmm2", "cell": {"a": 6.568, "b": 6.706, "c": 3.061}, "sites": [["Nb", "2a", 0, 0, 0], ["V", "2b", 0, 0.5, 0.4769], ["O", "4d", 0.3035, 0, 0.9677], ["O", "4e", 0, 0.1977, 0.4722]]}}, "notes_on_the_results": {"notes": ["Through its 6 O, Nb shares edges with 2 Nb, and corners with 8 V. Through its 6 O, V shares edges with 2 V, and corners with 8 Nb.", "The crystal lies 34 meV per atom above another structure of this formula, one from OQMD in space group C2/m. That structure has a formation energy of −2.834 eV per atom and 12.8 Å³ per atom, and is listed with 12 atoms in its primitive cell. On its own mesh of k-points, that structure's gap is 1.5 eV in r²SCAN+U (a full calculation may find another magnetic order, and a gap that differs by about 1 eV).", "Occupations of the d shells' natural orbitals, out of 1 for each spin, with U = 1 eV on V: V, majority 0.97, 0.96, 0.25, 0.23, 0.13 and minority 0.22, 0.20, 0.09, 0.08, 0.07.", "The electrons with a U may settle in several states, and this is the lowest that a search found in this cell. The orbitals with a U have less symmetry than the starting structure, and the atoms were free to follow."]}, "run_times": {"relaxation_and_ground_state": ["The learned potential PET-OMat, first guess at the structure, which DFT may not use (6 atoms): 12 s on 4 vCPUs (Intel Xeon).", "r²SCAN+U single point, 20 runs: from 9 s (6 atoms, 128 k-points, spin-polarised) to 39 s (12 atoms, 288 k-points, spin-polarised) on 4 vCPUs (AMD EPYC), summing to 6.2 min.", "r²SCAN+U single point, 3 runs (spin-polarised): from 18 s (24 atoms, 80 k-points, light settings) to 19 s (12 atoms, 288 k-points) on 16 vCPUs (AMD EPYC), summing to 56 s.", "r²SCAN+U search for the lowest filling of the orbitals, 3 runs (spin-polarised, light settings): from 7 s (12 atoms, 30 k-points) to 29 s (6 atoms, 45 k-points) on 4 vCPUs (AMD EPYC), summing to 63 s.", "r²SCAN+U relaxation (6 atoms, 252 k-points, spin-polarised, 7 steps): 40 s on 4 vCPUs (AMD EPYC).", "r²SCAN+U relaxation, 7 runs (spin-polarised): from 11 s (6 atoms, 280 k-points, 3 steps) to 45 s (12 atoms, 180 k-points, 12 steps) on 16 vCPUs (AMD EPYC), summing to 3.1 min.", "r²SCAN+U single point with band energies, 2 runs (12 atoms, 288 k-points, spin-polarised): 16 s (bands at 25 k-points) and 30 s (bands at 223 k-points) on 16 vCPUs (AMD EPYC).", "Together these used 1.8 vCPU-hours."]}}